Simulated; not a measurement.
{"fragment": "CH3OH", "formula": "CH4O", "covered_by": "CH2CHCH2*, 3 in the cell, or 2.9 a nm²", "face": "Ru(0001)", "about": "Part of a network of reactions for the thermal atomic layer deposition of Ru on itself. The slab was cut from the crystal at rev-vdW-DF2's lattice (a = 2.711, c = 4.276 Å), and is 6.4 Å thick, with its lowest 50% of atoms held. In rev-vdW-DF2's tests of this slab with Cl, CO and an adatom, a finer k-mesh than the energies' moved an energy of adsorption by up to 0.01 eV (0.5%), a wider cell (where the site was the same) by 0.01 eV (0.6%), and more held layers by 0.07 eV (3.3%), where the percentages are of those energies' mean size.", "method": "Plane-wave PAW DFT in our DFT code. rev-vdW-DF2 made the structures and vibrations, from starts that learned potentials proposed, and r²SCAN+rVV10, optB88-vdW and RPBE are single points on those structures. optB88-vdW is close kin to rev-vdW-DF2, so their agreement shows little. RPBE has no dispersion, so it binds large fragments too weakly, to the slab and to each other. A star marks what is adsorbed. Energies are electronic, with no zero-point energy unless they say so. PET-MAD ran with D3 dispersion. The slab is Ru64, with its lowest 32 atoms held, in a cell of 1.02 nm² by 25 Å, with a dipole correction. Its k-mesh is 2×2 shifted for structures and 3×3 shifted for energies, which are extrapolated from a Gaussian smearing of 0.2 eV. Each energy had a search for lower electronic states. rev-vdW-DF2's also tested for a magnet, and the other methods have spin only where it found one. In a bond or a structure the slab's atoms are marked (s) and the layer's (l), and z is from the slab's highest atom under the layer alone. Atoms count as bonded within 1.22 times the sum of their covalent radii plus 0.1 Å, and hollows of different stacking aren't told apart. Wavenumbers are with the slab held still, so by the reduced mass the stretch of a bond to one of its atoms is too low, by up to about half where that atom is much the lighter. The layer is held still too, so the stretch of a heavy atom's bond to one of its light atoms can be several times too low. The layer's copies are spectators, and whatever the equation names is added to them. Every structure has that same count, which stay whole on the slab but are arranged anew, and its energy is taken against the layer alone, as its own search arranged it, which needn't be the lowest way. What is added can squeeze the spectators into the rest of a small cell, which can cost more than on a wide face at this coverage. Only a metal atom that is added, bare or in a complex, may bond to spectators, and not if one of its ligands is their like. Any other bond to one counts as another species, and so as another step. Whether such a layer would form, or last at a process's temperature, isn't tested here.", "the_layer_alone_in_rev-vdW-DF2": {"copies_by_their_bonds": {"C to 1 Ru (×3)": 2, "C to 1 Ru; C to 2 Ru (×2)": 1}}, "known_errors": ["Against 9 binding energies of H, O and small molecules on Ru, Rh and Ir, derived from measurements, the mean absolute error was 0.33 eV (29% of the mean size) in rev-vdW-DF2, 0.49 (43%) in r²SCAN+rVV10, 0.33 (29%) in optB88-vdW and 0.29 (25%) in RPBE. In rev-vdW-DF2, all of them were too strong. RPBE's error is mostly that of NH₃ and two alkanes, which it binds too weakly or not at all. In rev-vdW-DF2, 7 differences between them of over 0.2 eV (0.61 on average) were 25% off, and 100% had the right sign. So rev-vdW-DF2 missed our pass mark (0.2 eV and 25%, with differences under 50% off and 85% right in sign). Trends between faces are barely tested. No measured case had a halogen, a precursor or a large ligand, or was on Mo or a compound.", "That check is of clean faces. Among spectators only two values were checked, water's binding among O on Ru and CO's barrier to burning among O on Rh (with 0.44 of a layer, against the measured 0.5), and the mean absolute error was 0.18 eV (20% of the mean size) in rev-vdW-DF2, 0.33 (37%) in r²SCAN+rVV10, 0.18 (21%) in optB88-vdW and 0.27 (30%) in RPBE. These are too few for a pass.", "A lower arrangement may exist. A fragment that is no step's reactant has seldom had such a start.", "Of 161 random states and tops on covered faces, a search twice as long from another seed found one lower by over 0.1 eV for 29 (18%), by 1.12 eV at most, and only a higher one for 25. It found one for 1 of the 2 that had none.", "In 14 random cases with no spin in the narrower cells, VASP's r²SCAN+rVV10 gave the saddles' heights over their two ends within 0.008 eV of this program's on average (1.0% of their mean size), and 0.04 eV at worst."], "search": "The learned potential PET-MAD relaxed 72 starts, and then 32 changes to the lowest. Another learned potential relaxed the lowest again. DFT relaxed 5 of the proposed structures.", "reaction": "CH3OH(g) → CH3OH*", "its_energy_eV": {"covered": {"rev-vdW-DF2": -0.56, "r²SCAN+rVV10": -0.64, "optB88-vdW": -0.64, "RPBE": 0.01, "range": "0.65 eV, 141% of their mean size (0.08 eV without RPBE)", "signs": "too near zero to tell"}, "clean": {"rev-vdW-DF2": -0.76, "r²SCAN+rVV10": -0.92, "optB88-vdW": -0.78, "RPBE": -0.12}}, "rise_from_the_clean_face_eV": {"rev-vdW-DF2": 0.2, "r²SCAN+rVV10": 0.28, "optB88-vdW": 0.15, "RPBE": 0.13, "range": "0.15 eV, 79% of their mean size (0.13 eV without RPBE)", "signs": "agree"}, "in_rev-vdW-DF2": {"bonded": "no bond to the slab", "bonded_on_the_clean_face": "O to 1 Ru", "bonds_to_the_slab_Å": "none, and the nearest contact is 2.60 Å", "own_bonds_Å": {"C1–H2": 1.1, "C1–H3": 1.1, "C1–H4": 1.11, "C1–O5": 1.43, "O5–H6": 0.99}, "bader_charge_e": -0.1, "bader_charges_e": {"C1": 0.5, "H2": -0.01, "H3": 0.01, "H4": -0.01, "O5": -1.07, "H6": 0.49}, "work_function_eV": {"the_layer_alone": 3.92, "with_it": 4.15}, "wavenumbers_cm-1": "32 42 72 86 106 118 520 1000 1049 1132 1327 1411 1431 1450 2877 2924 3012 3226", "to_the_nearest_spectators_Å": ["O5–H(l) 2.53", "O5–H(l) 2.65", "O5–H(l) 2.73"], "structure_Å": "C1 0.00 0.00 3.72; H2 -1.10 -0.01 3.64; H3 0.28 0.02 4.78; H4 0.37 0.92 3.24; O5 0.58 -1.17 3.15; H6 0.45 -1.12 2.17; H(l) 2.79 -0.07 2.59; H(l) -1.25 -2.97 2.51; H(l) 2.74 -2.71 2.50"}, "notes": ["CH3OH* is bound differently on the clean face (O to 1 Ru), so the two faces' values are of unlike states."], "run_times": ["a search for a fragment's layers with the learned potential PET-MAD (136 atoms): 3,846 s on 16 vCPUs (AMD EPYC).", "anneals by molecular dynamics, and relaxations with a learned potential, and not DFT (88 atoms): 125 s on one shared H100.", "relaxations with a learned potential, and not DFT, 2 runs (88 to 94 atoms): 1 to 2 s each on one shared H100.", "rev-vdW-DF2 relaxation of a slab in our DFT code, 9 runs (88 to 94 atoms): 64 to 393 s each on 16 vCPUs (AMD EPYC, Intel Xeon).", "rev-vdW-DF2 single point on a slab in our DFT code, with a search for lower electronic states, 4 runs (88 to 94 atoms): 24 to 436 s each on 16 vCPUs (AMD EPYC, Intel Xeon).", "a search for a fragment's poses with the learned potential PET-MAD (70 atoms): 134 s on 16 vCPUs (AMD EPYC).", "a search for a fragment's poses among spectators with the learned potential PET-MAD (94 atoms): 321 s on 16 vCPUs (AMD EPYC).", "r²SCAN+rVV10 single point on a slab in our DFT code, with a search for lower electronic states, 2 runs (88 to 94 atoms): 158 to 204 s each on 16 vCPUs (AMD EPYC).", "optB88-vdW single point on a slab in our DFT code, with a search for lower electronic states, 2 runs (88 to 94 atoms): 54 to 64 s each on 16 vCPUs (AMD EPYC).", "RPBE single point on a slab in our DFT code, with a search for lower electronic states, 2 runs (88 to 94 atoms): 42 s each on 16 vCPUs (AMD EPYC).", "rev-vdW-DF2 force constants of an adsorbate by finite differences in our DFT code (94 atoms): 611 s on 16 vCPUs (AMD EPYC)."]}